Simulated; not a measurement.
{"formula": "Ba3Pd2Ge4", "space_group": "C2/m", "property": "optical response and colour of a metal", "method": {"name": "r²SCAN", "program": "dft", "known_error": "In our tests on 21 metals, its reflectance near 633 nm missed the measured one by 4 percentage points in the median, but by 19 to 28 in copper, TiN and AuAl₂, and in an earlier test by 38 in VN."}, "notes": ["The spectrum is that of independent particles, without local fields or spin–orbit coupling. The free electrons' damping isn't calculated, but taken as 0.1 eV. The transitions between bands are smeared by 0.1 eV, and their lifetimes, which would smooth peaks and dips, are left out.", "A reflectance is a flat surface's at normal incidence, and the colour is that of its mirror reflection in daylight. They and ε are means over polarisations. The film is free-standing and has that mean ε, and the sunlight is AM1.5G. The sphere is far smaller than the wavelength, and a value for a range is a mean over photon energy.", "The lowest plasmon is taken as the first energy at which ε₁ rises through zero with an ε₂ under 2, or under 5 if that zero is sharp. The strongest peak of energy loss can lie far higher. Over 8 eV ε₁ often grazes zero, so the plasmon can be many eV wide, and another zero could have counted. Its energy hasn't been tested against measurement."], "structure": {"cell": {"a": 12.677, "b": 4.228, "c": 9.166, "beta": 95.3}, "sites": [["Ba", "2a", 0, 0, 0], ["Ba", "4i", 0.3277, 0, 0.336], ["Pd", "4i", 0.3936, 0, 0.7226], ["Ge", "4i", 0.0491, 0, 0.3865], ["Ge", "4i", 0.2772, 0, 0.9344]], "relaxed_in": "r²SCAN", "starting_structure": "a calculated one from the Alexandria database"}, "values": {"unscreened_plasma_energy_of_free_electrons_eV": 3.04, "least_unscreened_plasma_energy_over_polarisations_eV": 0.9, "polarisation_of_plasmon_and_onset": "in the direction in which the crystal conducts best", "lowest_plasmon_eV": 11.07, "interband_onset_eV": null, "reflectance_percent": {"450 nm": 38, "550 nm": 42, "633 nm": 43, "650 nm": 45}, "permittivity_at_633_nm": {"ε1": 1.2, "ε2": 9.5}, "interband_ε2": {"0.5 eV": 37, "0.75 eV": 19, "1 eV": 12, "1.25 eV": 12, "1.5 eV": 15, "2 eV": 9.4, "3 eV": 9.2, "5 eV": 5.5}, "colour_CIELAB": {"L*": 71, "a*": 1, "b*": 4, "C*": 5}, "sunlight_absorbed_by_an_opaque_piece_percent": 53, "daylight_through_a_10_nm_film_percent": 43, "width_of_hyperbolic_range_eV": 0.1, "absorption_of_a_small_sphere_in_water_um2_per_um3": {"400 to 700 nm": 19, "700 to 1350 nm": 7.1}, "mean_interband_ε2_from_800_to_2500_nm": 17}, "ground_state": {"method": "r²SCAN", "program": "dft", "energy_above_hull_meV_per_atom": 40, "magnetic_order": "none"}, "notes_on_the_results": {"notes": ["The free electrons' plasma energy is 3.04 eV (4.1 along b, 3.2 at 31° from c and 0.9 at 37° from a). The plasmon is given for light polarised in the direction in which the crystal conducts best. That polarisation's ε₁ first rises through zero at 1.27 eV, but with an ε₂ of 14 that is too damped to count as a plasmon. The lowest zero that is sharp, or has little loss, is the plasmon at 11.07 eV.", "Up to 8 eV, the mean ε₂ of the transitions between bands has a local peak of 15 at 1.5 eV. For light polarised in the direction in which the crystal conducts best, the ε₂ of the transitions between bands is already over 1 at 0.3 eV, the lowest energy that is looked at, so no onset is given. A clear window, in which it stays under 1 just above the plasmon, is looked for only where the plasmon lies under 5 eV.", "At 633 nm, by axis, ε is −2.9 + 9.3i at 28° from c, −2.7 + 14i along b and 9.2 + 4.9i at 33° from a. Depending on the polarisation, the reflectance runs from 29 to 52%, a contrast of 23 points.", "The absorption of a small sphere of it in water has no strong, clear peak between 0.5 and 5 eV, but rises to 75 μm² per μm³ by 5 eV. The sphere's plasmon needs ε₁ near −3.5 and a small ε₂.", "From 0.73 eV to 0.83 eV the crystal is hyperbolic: ε₁ is negative for one polarisation and positive for another, and in both larger in size than ε₂. The loss matters least at 0.76 eV, where ε is −27 + 23i along b and 6.7 + 5.5i at 41° from a. Its lower end is set by the positive ε₁, and just beyond it ε is 6.1 + 6.2i at 40° from a. Its upper end is set by the negative ε₁, and just beyond it ε is −20 + 21i along b."]}, "run_times": {"this_property": ["r²SCAN single point with independent-particle optics (9 atoms, 240 k-points, 120-point k-mesh for the optics, 155 bands, k·p interpolation between the k-points): 2.7 min on 4 vCPUs (AMD EPYC)."]}}